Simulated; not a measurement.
{"formula": "Hf3Pd4Ge2Si2", "space_group": "Immm", "property": "plasma frequency and Fermi velocity", "method": {"name": "r²SCAN", "program": "The DFT code and BoltzTraP2 26.3.1", "known_error": "In our tests on 28 metals, its plasma frequencies missed the measured ones by 13% in the median and were mostly too high, most of all in the magnets Fe and FeSn, at 1.7 and 2.6 times the measured."}, "notes": ["BoltzTraP2 interpolated the bands from 4063 irreducible k-points. The sums over the Fermi surface are at 300 K, without spin–orbit coupling. The plasma frequency is Drude's, unscreened. All electrons are taken to have one mean free path λ, which isn't calculated. Correlations that make electrons heavier are left out."], "values": {"plasma_frequency_eV": 1.76, "rms_fermi_velocity_1e5_m_per_s": 3.15, "resistivity_times_mean_free_path_1e-16_ohm_m2": 66.1, "lowest_plasma_frequency_eV": 1.07, "highest_plasma_frequency_eV": 2.24, "resistivity_times_mean_free_path_along_best_axis_1e-16_ohm_m2": 45.1, "resistivity_times_mean_free_path_along_worst_axis_1e-16_ohm_m2": 109}, "structure": {"cell": {"a": 3.981, "b": 6.797, "c": 13.224}, "sites": [["Hf", "2a", 0, 0, 0], ["Hf", "4j", 0.5, 0, 0.3767], ["Pd", "8l", 0, 0.2967, 0.3219], ["Ge", "4h", 0, 0.1946, 0.5], ["Si", "4i", 0, 0, 0.2134]], "relaxed_in": "r²SCAN", "starting_structure": "a calculated one from the Open Quantum Materials Database"}, "ground_state": {"method": "r²SCAN", "program": "dft", "energy_above_hull_meV_per_atom": 53, "magnetic_order": "none"}, "notes_on_the_results": {"notes": ["The plasma frequency is 2.24 eV along a, 1.75 along b and 1.07 along c, with a root mean square of 1.76. On their own k-mesh, these sums have 0.19 states per eV and atom at the Fermi level.", "The resistivity times λ is 45.1 × 10⁻¹⁶ Ω m² along a, 71.2 along b and 109 along c, with a harmonic mean of 66.1."]}, "run_times": {"this_property": ["r²SCAN single point with band energies, 12 runs (11 atoms, 240 k-points): from 6 s (bands at 77 k-points) to 72 s (bands at 1,354 k-points) on 16 vCPUs, summing to 5.2 min.", "BoltzTraP2, band interpolation and Boltzmann transport, 4 runs (11 atoms, 4 bands): from 2 s (77 irreducible k-points) to 15 s (1,483 irreducible k-points) on 4 vCPUs (AMD EPYC), summing to 24 s.", "BoltzTraP2, band interpolation and Boltzmann transport (11 atoms, 4 bands, 4,063 irreducible k-points): 59 s on 32 vCPUs (AMD EPYC).", "Together these used 1.9 vCPU-hours."]}}